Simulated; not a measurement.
{"formula": "Ni7Rh", "space_group": "Fm-3m", "property": "orbital make-up of the electronic states", "method": {"name": "r²SCAN, with Löwdin's projections of the states", "program": "our DFT code", "known_error": "In our tests on 61 crystals, our DFT code and VASP agreed within 0.05 eV on a centre and 1 point on a share nine times in ten, but another choice of orbitals often changes a share by 10 to 60% of itself, and typically moves a centre by 0.1 eV, or by 0.3 for an early metal's d and 0.7 for a metal's p."}, "notes": ["Our DFT code projects the states on free atoms' orbitals, made orthogonal by Löwdin's method, and our own script averages over energy, so counts and shares are approximate.", "A shell's centre is the mean energy of the middle 80% of its filled states, over all its element's atoms, and its marks are the means around their 10% and 90% points. Its count includes its share of the bonds, so a formally empty shell has one too.", "Energies are from the Fermi level, and states are counted down to −12 eV. A shell may have gaps between its marks, so its centre is a mean and needn't be a level. Weight in a distant band can pull a mark far out, and the centre too.", "Densities of states are of both spins, and are converged to about 5%, except beside narrow peaks and in dips. Those at the Fermi level are averaged over about 0.1 eV, so beside a steep edge they take in its tail.", "The rest of the states lies in shells that aren't named, such as most elements' outer s, or in no orbital, as between the atoms. Most metals' empty p shells aren't projected on, so their neighbours' counts and shares take in part of that weight.", "The remaining notes are on the crystal's structure and ground state.", "r²SCAN can give a metal moments that are too large, or that the real one lacks, and can choose the wrong order."], "structure": {"cell": {"a": 7.075}, "sites": [["Ni", "4a", 0, 0, 0], ["Ni", "24d", 0, 0.25, 0.25], ["Rh", "4b", 0.5, 0.5, 0.5]], "relaxed_in": "r²SCAN", "starting_structure": "a calculated one from the Alexandria database"}, "values": {"filled_shells": {"Ni 3d": {"electrons_per_atom": 8.8, "centre_eV": -2.36, "lower_mark_eV": -4.4, "upper_mark_eV": -0.8}, "Rh 4d": {"electrons_per_atom": 8.4, "centre_eV": -3.24, "lower_mark_eV": -5.4, "upper_mark_eV": -0.7}}, "states_at_the_fermi_level_per_eV_per_atom": 1.19, "mean_states_per_eV_per_atom_in_ranges_from_the_fermi_level": {"−1.5 to 0 eV": 1.71, "−0.3 to 0 eV": 1.0, "0 to 0.3 eV": 1.38, "0 to 1.5 eV": 0.72}, "shares_at_the_fermi_level_percent": {"Ni 3d": 83, "Rh 4d": 10, "the rest": 7}, "states_at_the_fermi_level_per_eV_per_atom_of_its_element": {"Ni 3d": 1.14, "Rh 4d": 0.93}}, "ground_state": {"method": "r²SCAN", "program": "our DFT code", "energy_above_hull_meV_per_atom": 14, "magnetic_order": "ferromagnetic"}, "notes_on_the_results": {"notes": ["Within 1.5 eV of the Fermi level the density of states, per eV and atom and averaged over about 0.1 eV, is highest (2.91) at −1.20 eV. Within 1.5 eV of the Fermi level it is lowest (0.30) at +1.15 eV."]}, "run_times": {"this_property": ["Our DFT code, r²SCAN single point with density of states (8 atoms, 9×9×9 k-mesh, 16×16×16 k-mesh for the density of states, spin-polarised): 20 s on 16 vCPUs (AMD EPYC)."]}}